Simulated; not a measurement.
{"formula": "BaYCuSe3", "space_group": "Cmcm", "property": "band gap under pressure", "method": {"name": "r²SCAN+rVV10, from cells of slightly less and more volume with the shape and atoms relaxed, at 0 K", "program": "dft", "known_error": "In our tests of r²SCAN on nine mostly stiff crystals without moments, the gap's dE/d ln V was on average 1.0 eV from the measured one and its dE/dP 7 meV per GPa, though a soft crystal's error per GPa can be many times that."}, "notes": ["The remaining notes are on the crystal's structure and ground state.", "r²SCAN+rVV10 puts Cu's and Ag's filled d levels too high, so such a compound's gap is typically 0.6 to 1.1 eV too narrow, and can close."], "caution": "Some of these results are doubtful; see the notes after them.", "values": {"gap_slope_with_pressure_meV_per_GPa": -22.8, "gap_slope_with_log_volume_eV": 1.21, "least_direct_gap_slope_with_log_volume_eV": 0.07, "hydrostatic_bulk_modulus_GPa": 52.9}, "structure": {"cell": {"a": 4.148, "b": 13.908, "c": 10.591}, "sites": [["Ba", "4c", 0, 0.2538, 0.25], ["Y", "4a", 0, 0, 0], ["Cu", "4c", 0, 0.533, 0.25], ["Se", "4c", 0, 0.9321, 0.25], ["Se", "8f", 0, 0.3648, 0.5616]], "relaxed_in": "r²SCAN+rVV10", "starting_structure": "a calculated one from the Materials Project"}, "ground_state": {"method": "r²SCAN+rVV10", "program": "dft", "energy_above_hull_meV_per_atom": 0, "band_gap_eV": 1.19, "magnetic_order": "none"}, "notes_on_the_results": {"notes": ["With 2% less and more volume (steps of 0.02 in ln V), and the shape and atoms relaxed, the pressure changes by +1.11 and −1.01 GPa, which is a bulk modulus of 52.9 GPa. Each 1% of volume changes a by 0.27%, b by 0.42% and c by 0.30%.", "The r²SCAN+rVV10 gap changes by −26 meV when squeezed and by +22 meV when stretched, so dE/d ln V is 1.21 eV and dE/dP is −22.8 meV per GPa.", "The least direct gap changes by −2 meV when squeezed and by +1 meV when stretched, so its dE/d ln V is 0.07 eV and its dE/dP is −1.4 meV per GPa.", "A slope of under 1 eV in the volume is within the method's error, so even its sign is unsure."]}, "run_times": {"this_property": ["r²SCAN+rVV10 relaxation in a fixed cell, 6 runs (12 atoms, 144 k-points): from 8 s (1 step) to 21 s (4 steps) on 16 vCPUs (AMD EPYC), summing to 98 s.", "r²SCAN+rVV10 single point with band energies, 2 runs (12 atoms, 48 k-points, bands at 31 k-points): 15 s each on 4 vCPUs (AMD EPYC).", "r²SCAN+rVV10 single point with band energies (12 atoms, 48 k-points, bands at 54 k-points): 10 s on 16 vCPUs (AMD EPYC).", "Together these used 31 vCPU-minutes."]}}